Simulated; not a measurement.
{"formula": "Ba5CaMg4", "space_group": "P4/mmm", "property": "orbital make-up of the electronic states", "method": {"name": "r²SCAN, with Löwdin's projections of the states", "program": "our DFT code", "known_error": "In our tests on 61 crystals, our DFT code and VASP agreed within 0.05 eV on a centre and 1 point on a share nine times in ten, but another choice of orbitals often changes a share by 10 to 60% of itself, and typically moves a centre by 0.1 eV, or by 0.3 for an early metal's d and 0.7 for a metal's p."}, "notes": ["Our DFT code projects the states on free atoms' orbitals, made orthogonal by Löwdin's method, and our own script averages over energy, so counts and shares are approximate.", "A shell's centre is the mean energy of the middle 80% of its filled states, over all its element's atoms, and its marks are the means around their 10% and 90% points. Its count includes its share of the bonds, so a formally empty shell has one too.", "Energies are from the Fermi level, and states are counted down to −17 eV. A shell may have gaps between its marks, so its centre is a mean and needn't be a level. Weight in a distant band can pull a mark far out, and the centre too.", "Densities of states are of both spins, and are converged to about 5%, except beside narrow peaks and in dips. Those at the Fermi level are averaged over about 0.1 eV, so beside a steep edge they take in its tail.", "The rest of the states lies in shells that aren't named, such as most elements' outer s, or in no orbital, as between the atoms. Most metals' empty p shells aren't projected on, so their neighbours' counts and shares take in part of that weight.", "The empty d shells of Ba and Ca are projected on for the shares, and not for the counts.", "The d shells of Ba and Ca are wide enough to take in part of the neighbours' states, so their weight at the Fermi level can be too high.", "These states are calculated without spin–orbit coupling, which would split Ba 5p."], "values": {"filled_shells": {"Ba 5p": {"electrons_per_atom": 6.0, "centre_eV": -14.29, "lower_mark_eV": -14.5, "upper_mark_eV": -14.1}}, "states_at_the_fermi_level_per_eV_per_atom": 0.85, "mean_states_per_eV_per_atom_in_ranges_from_the_fermi_level": {"−1.5 to 0 eV": 0.72, "−0.3 to 0 eV": 1.12, "0 to 0.3 eV": 0.88, "0 to 1.5 eV": 0.99}, "shares_at_the_fermi_level_percent": {"Ba 5d": 63, "Ca 3d": 7, "the rest": 30}, "states_at_the_fermi_level_per_eV_per_atom_of_its_element": {"Ba 5d": 1.07, "Ca 3d": 0.56}}, "structure": {"cell": {"a": 4.362, "c": 23.426}, "sites": [["Ba", "1a", 0, 0, 0], ["Ba", "2g", 0, 0, 0.189], ["Ba", "2g", 0, 0, 0.3752], ["Ca", "1d", 0.5, 0.5, 0.5], ["Mg", "2h", 0.5, 0.5, 0.0935], ["Mg", "2h", 0.5, 0.5, 0.2837]], "relaxed_in": "r²SCAN", "starting_structure": "a calculated one from the Alexandria database"}, "ground_state": {"method": "r²SCAN", "program": "our DFT code", "energy_above_hull_meV_per_atom": 31, "magnetic_order": "none"}, "notes_on_the_results": {"notes": ["Within 1.5 eV of the Fermi level the density of states, per eV and atom and averaged over about 0.1 eV, is highest (1.53) at +0.70 eV. It stays above half of that from −0.68 to +0.93 eV. Within 1.5 eV of the Fermi level it is lowest (0.24) at −1.45 eV."]}, "run_times": {"this_property": ["Our DFT code, r²SCAN single point with density of states, 2 runs (10 atoms, 192 k-points, 675-point k-mesh for the density of states): 20 to 27 s each on 16 vCPUs (AMD EPYC).", "Of these, the runs added for the analysis of the shells (methods run: r²SCAN) used 5.3 vCPU-minutes.", "Of these, the runs added for the analysis of the Fermi level (methods run: r²SCAN) used 7.2 vCPU-minutes.", "A calculation may also rest on runs that weren't added for it."]}}